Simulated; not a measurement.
{"formula": "C12H9N3O2S", "space_group": "P-1", "property": "relaxed structure and formation energy", "method": {"name": "r²SCAN+rVV10", "program": "dft", "known_error": "On molecular and organic crystals with hydrogen in our tests, none with a Hubbard U, it put 14 formation energies 0.1 eV per atom below their measured enthalpies, and made volumes 5% too small, on average. Its competing phases and elements may have used any of our builds. Put on one zero, their energies agreed within 0.13 meV per atom in nine of ten, but about one magnetic run in fifty ended in another state."}, "notes": ["The hull is built from a list of measured and predicted phases of these elements, in the same method. Most of those were relaxed by a learned potential and then loosely by DFT, which in a few left the potential's cell as it was.", "The formation energy leaves out zero-point energy, which matters with so much hydrogen, and in our tests those of compounds rich in N–H bonds lay 0.06 to 0.19 eV per atom below their measured enthalpies.", "The cohesive energy is relative to free atoms, and not to free molecules.", "An organic compound can lie far above the hull and still keep, since its bonds change only over high barriers.", "The groups are judged by their atoms' distances, and leave out bonds to metals.", "A label such as C1 counts that element's sites, in the structure's order.", "The formation energy is relative to graphite, H₂ molecules, O₂ molecules, N₂ molecules and orthorhombic S₈.", "Our list of phases has no other structure of this formula, so none was compared.", "In a crystal of molecules, the gap in r²SCAN+rVV10 was typically 35 to 45% narrower than by G₀W₀ in our tests."], "structure": {"cell": {"a": 7.618, "b": 7.932, "c": 10.105, "alpha": 89.68, "beta": 68.98, "gamma": 73.73}, "sites": [["C", "2i", 0.0151, 0.2647, 0.4387], ["C", "2i", 0.0353, 0.1951, 0.5644], ["C", "2i", 0.1126, 0.7231, 0.3039], ["C", "2i", 0.1664, 0.1889, 0.3046], ["C", "2i", 0.1996, 0.0507, 0.5544], ["C", "2i", 0.2424, 0.599, 0.8814], ["C", "2i", 0.2595, 0.3387, 0.9574], ["C", "2i", 0.2686, 0.5838, 0.302], ["C", "2i", 0.278, 0.5269, 0.4317], ["C", "2i", 0.2896, 0.2033, 0.0545], ["C", "2i", 0.3233, 0.0465, 0.2976], ["C", "2i", 0.3391, 0.9781, 0.4231], ["H", "2i", 0.1, 0.7709, 0.2058], ["H", "2i", 0.1825, 0.5249, 0.7024], ["H", "2i", 0.212, -0.0015, 0.651], ["H", "2i", 0.2761, 0.0803, 0.0164], ["H", "2i", 0.3815, 0.5152, 0.2026], ["H", "2i", 0.4009, 0.4164, 0.4319], ["H", "2i", 0.4368, 0.1827, 0.0579], ["H", "2i", 0.4376, 0.9863, 0.1964], ["H", "2i", 0.4658, 0.8671, 0.4135], ["O", "2i", 0.1426, 0.2708, 0.1915], ["O", "2i", 0.2711, 0.5009, 0.9889], ["N", "2i", 0.1414, 0.5983, 0.5573], ["N", "2i", 0.2207, 0.4882, 0.793], ["N", "2i", 0.2281, 0.3256, 0.8414], ["S", "2i", 0.2389, 0.8074, 0.8757]], "relaxed_in": "r²SCAN+rVV10", "before_relaxation": {"source": "a measured one from the Crystallography Open Database", "space_group": "P-1", "cell": {"a": 7.932, "b": 8.051, "c": 10.148, "alpha": 88.84, "beta": 69.31, "gamma": 73.17}, "sites": [["C", "2i", 0.0188, 0.2619, 0.4378], ["C", "2i", 0.0348, 0.1957, 0.5639], ["C", "2i", 0.1109, 0.723, 0.308], ["C", "2i", 0.1654, 0.1875, 0.3073], ["C", "2i", 0.1933, 0.0546, 0.5579], ["C", "2i", 0.2478, 0.5947, 0.8817], ["C", "2i", 0.2566, 0.3394, 0.9607], ["C", "2i", 0.259, 0.5893, 0.3096], ["C", "2i", 0.2663, 0.5338, 0.44], ["C", "2i", 0.2851, 0.2033, 0.0565], ["C", "2i", 0.3162, 0.0497, 0.3037], ["C", "2i", 0.3287, 0.9834, 0.4314], ["H", "2i", 0.1049, 0.7617, 0.2223], ["H", "2i", 0.193, 0.5259, 0.7244], ["H", "2i", 0.2045, 0.0106, 0.6409], ["H", "2i", 0.2745, 0.0963, 0.0228], ["H", "2i", 0.3549, 0.5345, 0.2254], ["H", "2i", 0.3705, 0.4432, 0.4397], ["H", "2i", 0.4095, 0.1797, 0.0618], ["H", "2i", 0.4106, 0.9994, 0.2175], ["H", "2i", 0.4316, 0.8894, 0.4282], ["O", "2i", 0.1424, 0.2674, 0.1918], ["O", "2i", 0.2788, 0.4957, 0.9882], ["N", "2i", 0.1335, 0.6032, 0.5629], ["N", "2i", 0.2145, 0.4946, 0.7999], ["N", "2i", 0.2179, 0.3329, 0.8491], ["S", "2i", 0.2545, 0.7976, 0.8734]]}}, "values": {"formation_energy_eV_per_atom": -0.075, "energy_above_hull_meV_per_atom": 283, "cohesive_energy_eV_per_atom": 5.14, "band_gap_eV": 2.45, "gap_is_direct": true, "least_direct_gap_eV": 2.45, "density_g_per_cm3": 1.58, "volume_Å3_per_atom": 10.08, "magnetic_order": "none", "covalent_groups_of_non_metals_per_formula_unit": {"C12H9N3O2S": 1}, "dimensions_of_bonding": 0, "is_polar": false, "nearest_neighbours_Å": {"H–N": 1.07, "C–H": 1.08, "C–N": 1.29, "C–O": 1.36, "C–C": 1.37, "C–S": 1.65}, "neighbours": {"C1": "1 N at 1.36 Å and 2 C at 1.42 Å", "C2": "3 C (2 at 1.41 and 1 at 1.42 Å)", "C3, C5, C8, C11 and C12": "1 H at 1.08 to 1.09 Å and 2 C at 1.37 to 1.41 Å (C–C–C 119 to 121°)", "C4": "1 O at 1.36 Å and 2 C at 1.38 and 1.42 Å", "C6": "1 N at 1.34 Å, 1 O at 1.38 Å (N–C–O 105°) and 1 S at 1.65 Å", "C7": "1 N at 1.29 Å, 1 O at 1.36 Å and 1 C at 1.48 Å", "C9": "1 H at 1.09 Å, 1 N at 1.32 Å and 1 C at 1.40 Å (N–C–C 123°)", "C10": "2 H at 1.10 Å (111° apart), 1 O at 1.42 Å and 1 C at 1.48 Å (O–C–C 107°)", "H1, H3, H4, H5, H6, H7, H8 and H9": "1 C at 1.08 to 1.10 Å", "H2": "1 N at 1.07 Å, facing 1 N at 1.67 Å (N–H···N 173°)", "O1 and O2": "2 C at 1.36 to 1.42 Å (106 to 118° apart)", "N1": "2 C at 1.32 and 1.36 Å (118° apart)", "N2": "1 H at 1.07 Å, 1 C at 1.34 Å and 1 N at 1.37 Å (C–N–N 112°)", "N3": "1 C at 1.29 Å and 1 N at 1.37 Å (C–N–N 104°)", "S": "1 C at 1.65 Å"}, "lowest_mixture_of_other_formulas": [{"formula": "NH4CH2O2N", "space_group": "Ibam", "share_of_atoms": 0.407, "formation_energy_eV_per_atom": -0.731, "structure_is_from": "the Materials Project"}, {"formula": "C", "share_of_atoms": 0.401}, {"formula": "(NH4)2S5", "space_group": "P2_1/c", "share_of_atoms": 0.093, "formation_energy_eV_per_atom": -0.3, "structure_is_from": "the Materials Project"}, {"formula": "(NH4)2S", "space_group": "Fm-3m", "share_of_atoms": 0.068, "formation_energy_eV_per_atom": -0.377, "structure_is_from": "OQMD"}, {"formula": "C3H6N6", "space_group": "P2_1/c", "share_of_atoms": 0.031, "formation_energy_eV_per_atom": -0.23}], "energy_above_that_mixture_meV_per_atom": 283}, "measured": ["Measured at an unlisted temperature: a = 7.932 Å, b = 8.051 Å, c = 10.148 Å, α = 88.84°, β = 69.31° and γ = 73.17° (Acta Crystallographica E, 2007; COD 2212860). The relaxed volume is 5.8% smaller. In the measured cell, the relaxed fractional coordinates put every atom but H within 0.12 Å of its measured place, and every H within 0.27 Å. A measured place of H is often rough, above all where it was found with X-rays, which hardly see H and put it too near the atom that it is bonded to. One C atom's nearest N in the measured crystal lies at 1.31 Å, and in the relaxed one those two lie 1.34 Å apart. Either the calculation or the measurement may be at fault, since published coordinates are often much less sure than the cell."], "notes_on_the_results": {"notes": ["DFT reaches this structure both by itself and after a learned potential has taken the relaxation's first steps. No distortion of lower symmetry was looked for, except any that an order of spins or orbitals brings, so the crystal may be unstable against one.", "Its volume ends 6% smaller than in the measured structure from which it began. The calculation leaves out thermal and zero-point expansion.", "The strongest bonds, judged by their lengths, form separate C₁₂H₉O₂N₃S groups, and the shortest contact between those is H–N at 1.67 Å. Between atoms other than H it is N–N at 2.74 Å.", "No moments survive from a start with parallel spins.", "The band gap is direct, at the zone-boundary point k = (0.5, 0, 0). The conduction bands are as low at the zone-boundary point k = (0.5, 0, 0.5), to within 0.01 eV. Here k is in the reciprocal axes of the conventional cell."]}, "run_times": {"relaxation_and_ground_state": ["The learned potential PET-MAD, first guess at the structure, which DFT may not use (54 atoms): 50 s on 4 vCPUs (AMD EPYC).", "r²SCAN+rVV10 single point, 2 runs (54 atoms, 18 k-points, spin-polarised): 21 to 23 s each on 16 vCPUs (Intel Xeon).", "r²SCAN+rVV10 relaxation, 3 runs (54 atoms): from 26 s (80 k-points, 2 steps) to 79 s (18 k-points, 15 steps) on 16 vCPUs (Intel Xeon), summing to 2.5 min.", "r²SCAN+rVV10 single point with band energies, 3 runs (54 atoms, 18 k-points): from 21 s (bands at 45 k-points) to 30 s (bands at 93 k-points) on 16 vCPUs (Intel Xeon), summing to 79 s.", "Together these used 76 vCPU-minutes."]}}